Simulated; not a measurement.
{"formula": "LiAg", "space_group": "Pm-3m", "property": "phonon-limited electrical resistivity", "method": {"name": "Harmonic phonons and their coupling to the electrons by linear response in r²SCAN, without spin–orbit coupling, and then the Boltzmann equation, whose result our own script scales to the converged plasma energy", "program": "dft", "known_error": "In our tests it gave 0.35 to 1.6 times the measured resistivities of 37 compounds, and typically 0.85 times."}, "notes": ["The mesh of phonons stands for a supercell 13 Å wide. The electrons' smearing of 0.4 eV, with which the phonons were calculated, can hide a weak charge-density wave. For the sums over the Fermi surface, the phonons and their coupling were interpolated onto a much denser mesh.", "The wire is a square one along an edge of the cubic cell, whose walls scatter every electron diffusely. Wires in other directions may differ: in our two tests on cubic metals, they gave up to 7% more in NiAl, and about twice as much in ReO₃.", "In our tests on 20 superconductors, λ in r²SCAN was typically 1.5 times the value inferred from experiment.", "The remaining notes are on the crystal's structure and ground state.", "A real form can lie above another if it is made at high pressure or temperature. DFT can also misrank two forms, as r²SCAN puts rutile above anatase, and hcp Co above bcc."], "values": {"resistivity_300K_microohm_cm": 7.7, "resistivity_rise_300K_percent_per_K": 0.36, "resistivity_77K_microohm_cm": 1.5, "resistivity_of_8nm_wire_along_best_of_three_axes_300K_microohm_cm": 17, "current_weighted_mean_free_path_300K_nm": 14, "drude_lifetime_300K_fs": 11, "electronic_thermal_conductivity_by_wiedemann_franz_300K_W_per_m_K": 96, "plasma_energy_eV": 7.7, "root_mean_square_fermi_speed_1e6_m_per_s": 1.14, "states_of_both_spins_at_fermi_level_per_eV_per_atom": 0.27, "electron_phonon_coupling_lambda": 0.41, "transport_electron_phonon_coupling": 0.41, "phonon_energy_below_which_half_of_the_transport_coupling_lies_meV": 8.0, "phonon_energy_below_which_half_of_the_resistivity_at_77K_lies_meV": 6.6}, "structure": {"cell": {"a": 3.143}, "sites": [["Li", "1a", 0, 0, 0], ["Ag", "1b", 0.5, 0.5, 0.5]], "relaxed_in": "r²SCAN", "starting_structure": "a measured one from the Crystallography Open Database"}, "ground_state": {"method": "r²SCAN", "program": "dft", "energy_above_hull_meV_per_atom": 11, "magnetic_order": "none"}, "notes_on_the_results": {"notes": ["In μΩ cm, the resistivity is 1207 times the transport coupling, λ_tr, over the square of the plasma energy in eV, times 0.95 for how fully 300 K excites the phonons, and times 0.97 for the rest: the current favours the states that scatter least, and the bands change within kT of the Fermi level. The rise with temperature and the value at 77 K are by Ziman's formula, which at 77 K lay 10 to 80% above the full Boltzmann equation in our tests.", "The mean free path isn't scaled to the converged plasma energy, and its convergence with the mesh for the Fermi surface wasn't checked. With an eighth of the points on the mesh for the Fermi surface, the resistivity comes out 3% higher, and the wire's differs by 2%. The full mesh's density of states is within 3% of the converged one. The phonons' own mesh wasn't refined. At q = (0.5, 0, 0) and q = (0.5, 0.5, 0) in the reciprocal axes of the cell that is given, where a distortion would double the primitive cell, the phonons are merely interpolated, so an instability there could be missed.", "The remaining notes are on the crystal's structure and ground state.", "The crystal lies 11 meV per atom above another structure of this formula, one from Alexandria in space group I4_1/amd."]}, "run_times": {"this_property": ["r²SCAN single point (2 atoms, 7×7×7 k-mesh): 3 s on 4 vCPUs (Intel Xeon Platinum 8375C).", "r²SCAN relaxation (2 atoms, 2,916 k-points, 5 steps): 4 s on 4 vCPUs (Intel Xeon 6975P-C).", "r²SCAN relaxation (2 atoms, 6,912 k-points, 4 steps): 3 s on 16 vCPUs (AMD EPYC).", "r²SCAN DFPT electron–phonon coupling with its ground state, Boltzmann resistivity and Eliashberg equations (2 atoms, 1,458 k-points, 54-point q-mesh, 21,296-point fine k- and q-mesh): 1.9 min on 16 vCPUs (AMD EPYC).", "Together these used 32 vCPU-minutes."]}}